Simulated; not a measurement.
{"formula": "C15H18INO", "space_group": "P-1", "property": "Bader charges", "method": {"name": "r²SCAN+rVV10, with Bader's analysis of the density", "program": "our DFT code", "known_error": "In our tests on over 100 crystals, our DFT code's and VASP's mean charges of an element differed by 0.01 e in the median, and by about 0.3 e at most, in perchlorates, where our DFT code's match a calculation with all the electrons."}, "notes": ["Sites are numbered by element in the order of the structure's list, and are given only where an element's atoms differ by 0.05 e or more.", "A Bader charge is not an oxidation state: in a salt it's usually smaller, and in an alloy it also counts how the atoms share the space.", "Our own script averages the atoms' charges, and gives any maximum of the density on a bond between two like atoms of a non-metal or metalloid to those atoms.", "The values leave out spin–orbit coupling.", "The remaining notes are on the crystal's structure and ground state.", "In a crystal of molecules, the gap in r²SCAN+rVV10 was typically 35 to 45% narrower than by G₀W₀ in our tests."], "structure": {"cell": {"a": 8.474, "b": 8.888, "c": 9.785, "alpha": 114.07, "beta": 93.49, "gamma": 98.1}, "sites": [["C", "2i", 0.0367, 0.1484, 0.2837], ["C", "2i", 0.0447, 0.783, 0.3354], ["C", "2i", 0.0994, 0.7923, 0.7743], ["C", "2i", 0.1267, 0.6904, 0.3891], ["C", "2i", 0.1276, 0.9018, 0.2929], ["C", "2i", 0.1333, 0.2187, 0.689], ["C", "2i", 0.1412, 0.1357, 0.8006], ["C", "2i", 0.1568, 0.2596, 0.9661], ["C", "2i", 0.2436, 0.3887, 0.7411], ["C", "2i", 0.2429, 0.5029, 0.9068], ["C", "2i", 0.2929, 0.9183, 0.2947], ["C", "2i", 0.2952, 0.7149, 0.4019], ["C", "2i", 0.2853, 0.4139, 1.0045], ["C", "2i", 0.3759, 0.8288, 0.354], ["C", "2i", 0.386, 0.6098, 0.4526], ["H", "2i", 0.0408, 0.2996, 0.9878], ["H", "2i", 0.062, 0.5982, 0.4215], ["H", "2i", 0.054, 0.6676, 0.7655], ["H", "2i", 0.1485, 0.8753, 0.8911], ["H", "2i", 0.1236, 0.5354, 0.9262], ["H", "2i", 0.1665, 0.1335, 0.5813], ["H", "2i", 0.18, 0.1954, 0.0377], ["H", "2i", 0.1973, 0.7848, 0.7054], ["H", "2i", 0.2112, 0.4465, 0.6664], ["H", "2i", 0.2378, 0.0633, 0.782], ["H", "2i", 0.2944, 0.4972, 0.1242], ["H", "2i", 0.3268, 0.6208, 0.9384], ["H", "2i", 0.336, 0.5905, 0.5456], ["H", "2i", 0.3762, 0.4844, 0.3614], ["H", "2i", 0.3668, 0.3685, 0.7251], ["H", "2i", 0.403, 0.377, 0.9841], ["H", "2i", 0.5056, 0.8444, 0.3584], ["H", "2i", 0.5127, 0.666, 0.4887], ["O", "2i", 0.1583, 0.245, 0.3615], ["N", "2i", 0.0173, 0.9786, 0.2418], ["I", "2i", 0.4195, 0.0409, 0.1802]], "relaxed_in": "r²SCAN+rVV10", "starting_structure": "a measured one from the Crystallography Open Database"}, "values": {"mean_charges_e": {"C": 0.13, "H": 0.03, "O": -1.24, "N": -1.27, "I": 0.13}, "charges_of_unlike_sites_e": {"C1": 1.49, "C2": -0.03, "C3": -0.05, "C4": -0.03, "C5": 0.38, "C6": 0.03, "C7": 0.32, "C8": 0.01, "C9": 0.03, "C10": 0.02, "C11": -0.24, "C12": 0.0, "C13": 0.02, "C14": -0.01, "C15": -0.02, "H1": 0.0, "H2": 0.06, "H3": 0.05, "H4": 0.05, "H5": -0.02, "H6": 0.04, "H7": 0.01, "H8": 0.05, "H9": 0.02, "H10": 0.04, "H11": 0.02, "H12": 0.0, "H13": 0.02, "H14": 0.05, "H15": 0.0, "H16": -0.01, "H17": 0.05, "H18": 0.04}, "mean_basin_volumes_Å3": {"C": 9.0, "H": 6.7, "O": 17.8, "N": 11.5, "I": 44.3}}, "ground_state": {"method": "r²SCAN+rVV10", "program": "our DFT code", "energy_above_hull_meV_per_atom": 158, "magnetic_order": "none"}, "notes_on_the_results": {"notes": ["The remaining notes are on the crystal's structure and ground state.", "Its volume ends 6% smaller than in the measured structure from which it began. The calculation leaves out thermal and zero-point expansion."]}, "run_times": {"this_property": ["Our DFT code, r²SCAN+rVV10 single point with Bader charges (72 atoms, 75 k-points): 34 s on 16 vCPUs (AMD EPYC)."]}}